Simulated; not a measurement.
{"material": "amorphous La₀.₆Ga₀.₄O₁.₅ on Si", "family": "amorphous insulators on silicon, germanium and other cubic channels", "design": {"channel": "Si", "host": "La", "guest": "Ga", "share": 0.4, "nitrogen": 0}, "what": "one periodic stack of amorphous La₀.₆Ga₀.₄O₁.₅ and Si(001), with two interfaces", "formula": "Ga18La26O82Si88", "method": "A stack is periodic, with two abrupt interfaces on Si(001), and has no native oxide, interlayer, hydrogen or fixed charge. The insulator has just enough extra anions to take the electrons of the faces' cut bonds. The insulator was melted and quenched between the faces by the learned potential PET-MAD, with every mass set to 25 u, under restraints that keep the channel whole, its back bonds free of anions, the anions apart and the film unpolarised. Then r²SCAN relaxed it for up to about eight steps at one k-point, with the channel's inner planes held, and lined up the two sides by the potentials at their atoms. The insulator's edges are medians over 6 cells of the glass alone, which PET-MAD quenched and r²SCAN relaxed. They are from PBE0 with 1/ε∞ of exact exchange, in one snapshot of PET-MAD's zero-point and 300 K vibrations. The channel's edges are HSE06's at r²SCAN's lattice, with the valence edge raised as spin–orbit coupling raises r²SCAN's. The code is our DFT code, but for the channel's lattice and spin–orbit shift and the glass's ε∞, which are VASP's.", "check_against_measurements": {"summary": "This method failed its check, against internal photoemission from one group on 12 channels and photoemission from seven groups on silicon. Between channels, a change in the insulator's conduction edge over the channel's valence edge was 0.68 eV off (root mean square), where 0.5 was allowed and predicting no change gives 0.70. A change of insulator was 0.69 eV off for electrons, against 0.64, and 0.87 for holes, against 0.92. Without silica, both were about twice as far off as predicting no change. Against internal photoemission, the conduction edges of insulators other than silica lay 0.5 eV too low on silicon, on average, and 0.5 eV too high on germanium. Barriers for holes were 0.7 eV too high on average, and Al₂O₃'s and HfO₂'s on silicon 0.9 to 2.3 eV too high. Nine of the alloy channels weren't compared, SiGe among them. The channel's gap, which the barrier for electrons subtracts, is unchecked, as are the density, the permittivity and the bonds.", "properties": {}}, "caveats": ["The potential feels no long-range field, and it sets where the ions near the interface end up, and so the interface's dipole. Melting eight pairs again in r²SCAN moved their mean barriers by up to 0.7 eV, and the standard errors leave that out.", "A stack has a gap if r²SCAN gives it over 0.3 eV at its one k-point. The others are averaged in, and the mean is unsound if they are the majority.", "By our own rule, a cell is partly crystallised if its cations' strongest Bragg peak is over half a perfect crystal's. Glassy ones have 0.15 to 0.4 of it, and some lie between.", "The hybrid's gaps of these glasses can miss those of real films by about 2 eV either way. Silica's is 9.9 eV against a measured 8.9 (Afanas'ev and Stesmans, 2000)."], "against_photoemission": "This very pair wasn't compared. In the check's AlLaO₃ on Si, the insulator's conduction edge over the channel's valence edge is within 0.1 eV of one group's measured value, and the barrier for holes is 0.36 eV above what follows from that group's gap of the insulator. In the check's LaLuO₃ on Si, the insulator's conduction edge over the channel's valence edge is 0.12 eV below one group's measured value, and the barrier for holes is 0.21 eV above what follows from that group's gap of the insulator. In the check's LaScO₃ on Si, the insulator's conduction edge over the channel's valence edge is 0.18 eV below one group's measured value, and the barrier for holes is within 0.1 eV of what follows from that group's gap of the insulator. This design may miss by another amount.", "this_stack": {"electron_barrier_ev": 1.197, "hole_barrier_ev": 3.046, "r2scan_gap_at_one_k_point_ev": 0.963}, "mean_of_all_stacks": {"electron_barrier_ev": 1.257, "hole_barrier_ev": 2.986, "percent_with_a_gap": 100.0}, "partly_crystallised": false, "strongest_bragg_peak_of_the_cations": 0.206, "mean_atom_of_the_channel_faces": {"bonds_to_insulator_anions": 2.062, "bonds_to_insulator_cations": 0.0, "bonds_along_the_face": 0.0, "share_with_under_four_bonds": 0.0}, "largest_force_left_ev_angstrom": 0.113, "quench_ps": 13.8, "structure_from_learned_potential": {"lattice_angstrom": [[10.88, 0.0, 0.0], [0.0, 10.88, 0.0], [0.0, 0.0, 31.798]], "sites_fractional": [["Si", 0.0154, 0.0324, 0.4276], ["Si", 0.2377, 0.2195, 0.4229], ["Si", 0.977, 0.4818, 0.4274], ["Si", 0.2652, 0.7793, 0.4308], ["Si", 0.4737, 0.9815, 0.4274], ["Si", 0.7535, 0.2971, 0.4215], ["Si", 0.5197, 0.5175, 0.4318], ["Si", 0.7333, 0.7138, 0.4488], ["Si", 0.1243, 0.3737, 0.3861], ["Si", 0.3744, 0.1157, 0.3803], ["Si", 0.1233, 0.883, 0.3867], ["Si", 0.372, 0.6276, 0.3904], ["Si", 0.6192, 0.3978, 0.3793], ["Si", 0.8663, 0.1351, 0.3858], ["Si", 0.6282, 0.8667, 0.3904], ["Si", 0.8694, 0.6369, 0.3896], ["Si", 0.9996, 0.251, 0.3422], ["Si", 0.2459, 0.9962, 0.3398], ["Si", 0.999, 0.7525, 0.3444], ["Si", 0.2509, 0.5024, 0.3445], ["Si", 0.5004, 0.2522, 0.3417], ["Si", 0.7448, 0.9973, 0.3446], ["Si", 0.5003, 0.7503, 0.3449], ["Si", 0.7577, 0.5123, 0.3409], ["Si", 0.125, 0.125, 0.2994], ["Si", 0.375, 0.375, 0.2994], ["Si", 0.125, 0.625, 0.2994], ["Si", 0.375, 0.875, 0.2994], ["Si", 0.625, 0.125, 0.2994], ["Si", 0.875, 0.375, 0.2994], ["Si", 0.625, 0.625, 0.2994], ["Si", 0.875, 0.875, 0.2994], ["Si", 0.0, 0.0, 0.2566], ["Si", 0.25, 0.25, 0.2566], ["Si", 0.0, 0.5, 0.2566], ["Si", 0.25, 0.75, 0.2566], ["Si", 0.5, 0.0, 0.2566], ["Si", 0.75, 0.25, 0.2566], ["Si", 0.5, 0.5, 0.2566], ["Si", 0.75, 0.75, 0.2566], ["Si", 0.125, 0.375, 0.2138], ["Si", 0.375, 0.125, 0.2138], ["Si", 0.125, 0.875, 0.2138], ["Si", 0.375, 0.625, 0.2138], ["Si", 0.625, 0.375, 0.2138], ["Si", 0.875, 0.125, 0.2138], ["Si", 0.625, 0.875, 0.2138], ["Si", 0.875, 0.625, 0.2138], ["Si", 0.0, 0.25, 0.1711], ["Si", 0.25, 0.0, 0.1711], ["Si", 0.0, 0.75, 0.1711], ["Si", 0.25, 0.5, 0.1711], ["Si", 0.5, 0.25, 0.1711], ["Si", 0.75, 0.0, 0.1711], ["Si", 0.5, 0.75, 0.1711], ["Si", 0.75, 0.5, 0.1711], ["Si", 0.125, 0.125, 0.1283], ["Si", 0.375, 0.375, 0.1283], ["Si", 0.125, 0.625, 0.1283], ["Si", 0.375, 0.875, 0.1283], ["Si", 0.625, 0.125, 0.1283], ["Si", 0.875, 0.375, 0.1283], ["Si", 0.625, 0.625, 0.1283], ["Si", 0.875, 0.875, 0.1283], ["Si", 0.0019, 0.9988, 0.0835], ["Si", 0.2524, 0.247, 0.0847], ["Si", 0.0024, 0.4965, 0.0857], ["Si", 0.2525, 0.7485, 0.088], ["Si", 0.5041, 0.9965, 0.0855], ["Si", 0.7558, 0.2448, 0.0838], ["Si", 0.5058, 0.4946, 0.0851], ["Si", 0.7548, 0.7452, 0.0848], ["Si", 0.1282, 0.3729, 0.0425], ["Si", 0.3785, 0.1199, 0.0424], ["Si", 0.1338, 0.8707, 0.0439], ["Si", 0.3738, 0.6206, 0.0467], ["Si", 0.6326, 0.3715, 0.0404], ["Si", 0.8816, 0.1212, 0.0374], ["Si", 0.6316, 0.8701, 0.0424], ["Si", 0.8793, 0.6189, 0.0412], ["Si", 0.9964, 0.2669, 0.9962], ["Si", 0.2808, 0.9689, 0.0008], ["Si", 0.0316, 0.7255, 0.0028], ["Si", 0.2368, 0.5176, 0.002], ["Si", 0.522, 0.2249, 0.0005], ["Si", 0.7323, 0.0118, 0.9967], ["Si", 0.4848, 0.7544, 0.0047], ["Si", 0.7808, 0.4718, 0.9965], ["O", 0.6323, 0.5541, 0.5526], ["O", 0.865, 0.9594, 0.648], ["O", 0.6846, 0.4629, 0.7627], ["O", 0.3303, 0.7512, 0.8361], ["O", 0.5597, 0.3212, 0.8646], ["Ga", 0.1361, 0.1786, 0.612], ["O", 0.1202, 0.1362, 0.4429], ["O", 0.518, 0.0691, 0.4669], ["O", 0.8217, 0.7525, 0.5641], ["O", 0.2045, 0.7232, 0.9066], ["O", 0.2415, 0.0056, 0.9542], ["Ga", 0.609, 0.1773, 0.7277], ["O", 0.9518, 0.9831, 0.4707], ["O", 0.5662, 0.204, 0.7825], ["Ga", 0.8644, 0.066, 0.7381], ["O", 0.496, 0.2467, 0.5355], ["La", 0.437, 0.4673, 0.5535], ["Ga", 0.0619, 0.8092, 0.9087], ["La", 0.6834, 0.0394, 0.6269], ["O", 0.7959, 0.9145, 0.7465], ["Ga", 0.4875, 0.2492, 0.4774], ["O", 0.6067, 0.6289, 0.4517], ["O", 0.0284, 0.4138, 0.5566], ["O", 0.4197, 0.0301, 0.8818], ["O", 0.5137, 0.3003, 0.7034], ["O", 0.6527, 0.7405, 0.7013], ["O", 0.5564, 0.8387, 0.7831], ["O", 0.8278, 0.6384, 0.4821], ["Ga", 0.9267, 0.6251, 0.8429], ["La", 0.4083, 0.3778, 0.8159], ["O", 0.0743, 0.5424, 0.8652], ["O", 0.7682, 0.1826, 0.7086], ["La", 0.744, 0.0669, 0.485], ["La", 0.8003, 0.6535, 0.7517], ["O", 0.0529, 0.2154, 0.8572], ["O", 0.1564, 0.5639, 0.6365], ["La", 0.7419, 0.3161, 0.8169], ["O", 0.0825, 0.9655, 0.8865], ["O", 0.4141, 0.6916, 0.5803], ["Ga", 0.5413, 0.3412, 0.6455], ["O", 0.1854, 0.6217, 0.7232], ["O", 0.4871, 0.4277, 0.4712], ["O", 0.9767, 0.7898, 0.9606], ["La", 0.1228, 0.1923, 0.773], ["La", 0.4924, 0.6675, 0.6522], ["O", 0.7277, 0.5266, 0.9526], ["O", 0.087, 0.3843, 0.7442], ["O", 0.7537, 0.9611, 0.949], ["O", 0.3488, 0.8164, 0.6636], ["La", 0.751, 0.7429, 0.9329], ["La", 0.4945, 0.4723, 0.9275], ["La", 0.8199, 0.467, 0.531], ["Ga", 0.2329, 0.6104, 0.8589], ["Ga", 0.5793, 0.4576, 0.7192], ["O", 0.5159, 0.1893, 0.623], ["La", 0.2502, 0.3981, 0.6856], ["O", 0.254, 0.5371, 0.8002], ["O", 0.3176, 0.9469, 0.7575], ["O", 0.8613, 0.3883, 0.4413], ["Ga", 0.0834, 0.6562, 0.6796], ["O", 0.4426, 0.5526, 0.7218], ["O", 0.2668, 0.2334, 0.5788], ["Ga", 0.6367, 0.8828, 0.7323], ["O", 0.9193, 0.7545, 0.8821], ["O", 0.8907, 0.535, 0.6086], ["O", 0.5606, 0.0204, 0.7081], ["Ga", 0.1606, 0.5931, 0.5032], ["O", 0.7787, 0.721, 0.8179], ["O", 0.6607, 0.4567, 0.6655], ["O", 0.3717, 0.88, 0.4455], ["Ga", 0.112, 0.5339, 0.7686], ["La", 0.3501, 0.727, 0.7658], ["La", 0.9413, 0.8011, 0.513], ["O", 0.5268, 0.6952, 0.9598], ["O", 0.9264, 0.5999, 0.6926], ["La", 0.6102, 0.1332, 0.9045], ["O", 0.3136, 0.2483, 0.4663], ["La", 0.336, 0.0262, 0.6919], ["O", 0.0611, 0.8031, 0.6526], ["O", 0.888, 0.3707, 0.9811], ["O", 0.2677, 0.2102, 0.7194], ["La", 0.884, 0.3751, 0.6608], ["O", 0.2565, 0.47, 0.5192], ["O", 0.3116, 0.4669, 0.9626], ["O", 0.6637, 0.2557, 0.4606], ["O", 0.0602, 0.2319, 0.9517], ["O", 0.7226, 0.8369, 0.4809], ["O", 0.7651, 0.0304, 0.5563], ["La", 0.3914, 0.824, 0.9051], ["O", 0.9885, 0.6301, 0.7876], ["La", 0.8277, 0.7362, 0.6359], ["O", 0.68, 0.9963, 0.8456], ["La", 0.6072, 0.7664, 0.5479], ["O", 0.0956, 0.6725, 0.5518], ["Ga", 0.0235, 0.967, 0.6664], ["O", 0.3004, 0.2008, 0.821], ["O", 0.1915, 0.7341, 0.4733], ["La", 0.4457, 0.0359, 0.8086], ["La", 0.9038, 0.0426, 0.8545], ["O", 0.5977, 0.771, 0.8827], ["O", 0.3643, 0.5036, 0.8736], ["O", 0.8022, 0.2137, 0.8817], ["O", 0.085, 0.2979, 0.6486], ["Ga", 0.055, 0.5444, 0.5908], ["Ga", 0.8741, 0.1651, 0.5665], ["O", 0.8049, 0.2351, 0.6134], ["La", 0.9682, 0.3726, 0.8977], ["O", 0.4844, 0.2663, 0.9529], ["Ga", 0.66, 0.8296, 0.8326], ["O", 0.388, 0.8636, 0.9891], ["O", 0.4033, 0.9841, 0.5801], ["O", 0.0399, 0.5057, 0.4737], ["O", 0.1654, 0.0301, 0.64], ["O", 0.0238, 0.0466, 0.7178], ["O", 0.0386, 0.127, 0.568], ["O", 0.8383, 0.4768, 0.8498], ["O", 0.4193, 0.4478, 0.6307], ["O", 0.8642, 0.2486, 0.5167], ["Ga", 0.4158, 0.1493, 0.5748], ["O", 0.627, 0.1195, 0.9867], ["La", 0.126, 0.2818, 0.5163], ["La", 0.2119, 0.1351, 0.8988], ["La", 0.262, 0.8318, 0.5978], ["O", 0.8966, 0.1467, 0.7888], ["O", 0.1274, 0.6159, 0.9889], ["O", 0.6325, 0.8187, 0.6174]]}, "structure_after_r2scan": {"lattice_angstrom": [[10.88, 0.0, 0.0], [0.0, 10.88, 0.0], [0.0, 0.0, 31.798]], "sites_fractional": [["Si", 0.0153, 0.0284, 0.4273], ["Si", 0.2374, 0.2172, 0.4236], ["Si", 0.9751, 0.4896, 0.4267], ["Si", 0.269, 0.7806, 0.4298], ["Si", 0.4741, 0.985, 0.4251], ["Si", 0.7568, 0.2972, 0.4237], ["Si", 0.5101, 0.5168, 0.4298], ["Si", 0.7142, 0.7163, 0.4428], ["Si", 0.1251, 0.3755, 0.3882], ["Si", 0.3727, 0.1185, 0.3793], ["Si", 0.1231, 0.8813, 0.3863], ["Si", 0.367, 0.6266, 0.3883], ["Si", 0.6215, 0.3964, 0.3804], ["Si", 0.866, 0.1337, 0.3866], ["Si", 0.6243, 0.8649, 0.3894], ["Si", 0.8655, 0.6364, 0.3883], ["Si", 0.9999, 0.2518, 0.3432], ["Si", 0.2455, 0.9958, 0.3395], ["Si", 0.9983, 0.7514, 0.3438], ["Si", 0.2479, 0.5004, 0.3437], ["Si", 0.5016, 0.2533, 0.3416], ["Si", 0.7446, 0.9961, 0.3446], ["Si", 0.4981, 0.7488, 0.3437], ["Si", 0.7564, 0.5103, 0.3403], ["Si", 0.125, 0.125, 0.2994], ["Si", 0.375, 0.375, 0.2994], ["Si", 0.125, 0.625, 0.2994], ["Si", 0.375, 0.875, 0.2994], ["Si", 0.625, 0.125, 0.2994], ["Si", 0.875, 0.375, 0.2994], ["Si", 0.625, 0.625, 0.2994], ["Si", 0.875, 0.875, 0.2994], ["Si", 0.0, 0.0, 0.2566], ["Si", 0.25, 0.25, 0.2566], ["Si", 0.0, 0.5, 0.2566], ["Si", 0.25, 0.75, 0.2566], ["Si", 0.5, 0.0, 0.2566], ["Si", 0.75, 0.25, 0.2566], ["Si", 0.5, 0.5, 0.2566], ["Si", 0.75, 0.75, 0.2566], ["Si", 0.125, 0.375, 0.2138], ["Si", 0.375, 0.125, 0.2138], ["Si", 0.125, 0.875, 0.2138], ["Si", 0.375, 0.625, 0.2138], ["Si", 0.625, 0.375, 0.2138], ["Si", 0.875, 0.125, 0.2138], ["Si", 0.625, 0.875, 0.2138], ["Si", 0.875, 0.625, 0.2138], ["Si", 0.0, 0.25, 0.1711], ["Si", 0.25, 0.0, 0.1711], ["Si", 0.0, 0.75, 0.1711], ["Si", 0.25, 0.5, 0.1711], ["Si", 0.5, 0.25, 0.1711], ["Si", 0.75, 0.0, 0.1711], ["Si", 0.5, 0.75, 0.1711], ["Si", 0.75, 0.5, 0.1711], ["Si", 0.125, 0.125, 0.1283], ["Si", 0.375, 0.375, 0.1283], ["Si", 0.125, 0.625, 0.1283], ["Si", 0.375, 0.875, 0.1283], ["Si", 0.625, 0.125, 0.1283], ["Si", 0.875, 0.375, 0.1283], ["Si", 0.625, 0.625, 0.1283], ["Si", 0.875, 0.875, 0.1283], ["Si", 0.002, 0.9984, 0.0836], ["Si", 0.2526, 0.2465, 0.0847], ["Si", 0.003, 0.496, 0.0857], ["Si", 0.2526, 0.7482, 0.0881], ["Si", 0.5033, 0.9969, 0.0854], ["Si", 0.7558, 0.2444, 0.0836], ["Si", 0.506, 0.4946, 0.0852], ["Si", 0.7548, 0.745, 0.085], ["Si", 0.129, 0.3727, 0.0426], ["Si", 0.3766, 0.1193, 0.0416], ["Si", 0.1321, 0.8692, 0.0439], ["Si", 0.3745, 0.6204, 0.0469], ["Si", 0.6317, 0.3714, 0.0401], ["Si", 0.8819, 0.1206, 0.037], ["Si", 0.6309, 0.8694, 0.0427], ["Si", 0.8788, 0.6184, 0.0415], ["Si", 0.9965, 0.268, 0.9964], ["Si", 0.2792, 0.965, 0.0007], ["Si", 0.0313, 0.723, 0.0026], ["Si", 0.2379, 0.5177, 0.0022], ["Si", 0.5217, 0.2241, 0.0002], ["Si", 0.7309, 0.0106, 0.9971], ["Si", 0.4851, 0.7538, 0.0047], ["Si", 0.7807, 0.4719, 0.9965], ["O", 0.6292, 0.5354, 0.552], ["O", 0.8612, 0.9557, 0.6465], ["O", 0.6843, 0.4635, 0.7615], ["O", 0.3262, 0.7513, 0.8346], ["O", 0.5579, 0.3201, 0.8642], ["Ga", 0.1338, 0.1752, 0.6137], ["O", 0.1191, 0.1329, 0.4428], ["O", 0.5238, 0.0725, 0.464], ["O", 0.832, 0.7444, 0.558], ["O", 0.203, 0.7207, 0.9058], ["O", 0.2357, 0.9971, 0.9541], ["Ga", 0.607, 0.1755, 0.727], ["O", 0.9555, 0.9719, 0.4702], ["O", 0.5654, 0.1984, 0.7821], ["Ga", 0.8621, 0.0646, 0.7379], ["O", 0.4928, 0.2451, 0.5355], ["La", 0.4276, 0.4618, 0.5536], ["Ga", 0.0598, 0.8058, 0.9082], ["La", 0.6735, 0.0266, 0.625], ["O", 0.7922, 0.9145, 0.7473], ["Ga", 0.4883, 0.2477, 0.4773], ["O", 0.5803, 0.6405, 0.4486], ["O", 0.0218, 0.4162, 0.5496], ["O", 0.4173, 0.0261, 0.8815], ["O", 0.5128, 0.2997, 0.7032], ["O", 0.6515, 0.7431, 0.6994], ["O", 0.554, 0.8371, 0.7822], ["O", 0.7892, 0.6258, 0.4795], ["Ga", 0.9236, 0.6224, 0.8416], ["La", 0.4067, 0.3766, 0.8162], ["O", 0.0729, 0.5402, 0.8638], ["O", 0.7677, 0.1844, 0.7097], ["La", 0.7472, 0.0604, 0.4857], ["La", 0.7993, 0.6552, 0.7495], ["O", 0.0524, 0.2125, 0.8577], ["O", 0.1515, 0.557, 0.6343], ["La", 0.7402, 0.314, 0.8155], ["O", 0.0802, 0.9607, 0.885], ["O", 0.4131, 0.682, 0.5772], ["Ga", 0.5405, 0.3367, 0.6452], ["O", 0.182, 0.6181, 0.7216], ["O", 0.4821, 0.4248, 0.4691], ["O", 0.9753, 0.7855, 0.9601], ["La", 0.1229, 0.1885, 0.771], ["La", 0.4971, 0.6643, 0.6492], ["O", 0.7288, 0.5263, 0.9521], ["O", 0.088, 0.3809, 0.7444], ["O", 0.7504, 0.9585, 0.9493], ["O", 0.3523, 0.812, 0.6609], ["La", 0.7488, 0.7428, 0.9317], ["La", 0.4956, 0.4711, 0.9273], ["La", 0.8107, 0.4477, 0.5261], ["Ga", 0.2314, 0.6094, 0.858], ["Ga", 0.5778, 0.4573, 0.7184], ["O", 0.5108, 0.184, 0.6238], ["La", 0.2494, 0.3989, 0.6846], ["O", 0.2531, 0.536, 0.7992], ["O", 0.316, 0.9448, 0.7555], ["O", 0.8684, 0.3876, 0.4427], ["Ga", 0.0812, 0.6509, 0.6775], ["O", 0.4413, 0.5526, 0.7205], ["O", 0.2626, 0.2299, 0.5791], ["Ga", 0.6344, 0.8825, 0.7316], ["O", 0.9175, 0.7516, 0.8811], ["O", 0.8901, 0.5276, 0.6067], ["O", 0.5598, 0.0191, 0.7066], ["Ga", 0.1672, 0.5893, 0.5022], ["O", 0.7767, 0.7166, 0.8165], ["O", 0.6568, 0.4561, 0.6644], ["O", 0.3732, 0.8837, 0.4439], ["Ga", 0.1104, 0.5319, 0.768], ["La", 0.3467, 0.7251, 0.7642], ["La", 0.9431, 0.7676, 0.5009], ["O", 0.5274, 0.6944, 0.9598], ["O", 0.9231, 0.5985, 0.6907], ["La", 0.609, 0.1309, 0.9037], ["O", 0.313, 0.2377, 0.4675], ["La", 0.3355, 0.0218, 0.6894], ["O", 0.0597, 0.7991, 0.6512], ["O", 0.8884, 0.3715, 0.981], ["O", 0.2642, 0.2072, 0.7155], ["La", 0.878, 0.3723, 0.6599], ["O", 0.2512, 0.4563, 0.5151], ["O", 0.3136, 0.4671, 0.963], ["O", 0.6709, 0.2614, 0.4644], ["O", 0.0614, 0.2338, 0.9519], ["O", 0.7217, 0.8382, 0.4765], ["O", 0.7548, 0.0315, 0.5569], ["La", 0.3898, 0.8201, 0.9046], ["O", 0.9869, 0.6285, 0.7864], ["La", 0.8336, 0.7321, 0.6305], ["O", 0.6804, 0.9907, 0.8461], ["La", 0.62, 0.7434, 0.5415], ["O", 0.1023, 0.6689, 0.5506], ["Ga", 0.0194, 0.9618, 0.6657], ["O", 0.2984, 0.1986, 0.8191], ["O", 0.2057, 0.7323, 0.4737], ["La", 0.4414, 0.0323, 0.8078], ["La", 0.902, 0.0402, 0.8538], ["O", 0.5946, 0.7656, 0.8813], ["O", 0.3652, 0.507, 0.8733], ["O", 0.7996, 0.2113, 0.8808], ["O", 0.081, 0.2984, 0.6478], ["Ga", 0.0516, 0.5385, 0.5875], ["Ga", 0.8697, 0.159, 0.5679], ["O", 0.7965, 0.2347, 0.6126], ["La", 0.9654, 0.369, 0.8967], ["O", 0.4848, 0.265, 0.9524], ["Ga", 0.6585, 0.8254, 0.8315], ["O", 0.3883, 0.8624, 0.9889], ["O", 0.3985, 0.9836, 0.5805], ["O", 0.0257, 0.5486, 0.4713], ["O", 0.1624, 0.025, 0.6399], ["O", 0.0199, 0.0407, 0.7172], ["O", 0.0345, 0.1239, 0.5704], ["O", 0.8372, 0.4731, 0.8486], ["O", 0.4171, 0.4419, 0.63], ["O", 0.8724, 0.2339, 0.5158], ["Ga", 0.4132, 0.1479, 0.5748], ["O", 0.6267, 0.1189, 0.9867], ["La", 0.1224, 0.2656, 0.5174], ["La", 0.2083, 0.1298, 0.8994], ["La", 0.2623, 0.8257, 0.5949], ["O", 0.8975, 0.1452, 0.7883], ["O", 0.1284, 0.6152, 0.9884], ["O", 0.6371, 0.8067, 0.6123]]}, "definitions": "The barrier for holes is the channel's valence edge less the insulator's, and that for electrons is the insulator's conduction edge less the channel's. By our own rule, the glass's valence edge passes over one filled level for every 20 anions, which in oxides usually puts it 0.2 to 0.7 eV under the highest, and with nitrogen can put it further. Its conduction edge passes over up to as many empty levels that are spread over fewer than ten atoms.", "run_times": ["r²SCAN and HSE06 on the channel's crystal in our DFT code (8 atoms): 26 s on 16 vCPUs (Intel Xeon).", "melt, quench and vibrations of the glass with PET-MAD, 6 runs (100 atoms): 925 to 2,149 s each on 4 vCPUs (AMD EPYC, Intel Xeon).", "r²SCAN relaxation of the glass in our DFT code, 6 runs (100 atoms): 144 to 600 s each on 16 vCPUs (AMD EPYC).", "levels of the glass in our DFT code, once with HSE06 and twice with dielectric-dependent PBE0, 6 runs (100 atoms): 343 to 1,923 s each on 16 vCPUs (AMD EPYC, Intel Xeon).", "melt and quench of the insulator on the channel with PET-MAD, 10 runs (214 atoms): 985 to 3,556 s each on 16 vCPUs (AMD EPYC).", "r²SCAN relaxation of the stack in our DFT code, 10 runs (214 atoms): 149 to 768 s each on 16 vCPUs (AMD EPYC, Intel Xeon)."]}